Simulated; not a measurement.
{"formula": "Ba2LaCu2CoO7", "space_group": "Pmmm", "property": "relaxed structure and formation energy", "method": {"name": "r²SCAN", "program": "dft", "known_error": "On oxides and halides in our tests, it missed measured formation enthalpies by 0.07 eV per atom and volumes by 1% on average. Its competing phases and elements may have used any of our builds. Put on one zero, their energies agreed within 0.13 meV per atom in nine of ten, but about one magnetic run in fifty ended in another state."}, "notes": ["A learned potential took the relaxation's first steps, and DFT finished it. No distortion of lower symmetry was looked for, except any that an order of spins or orbitals brings, so the crystal may be unstable against one.", "The hull is built from a list of measured and predicted phases of these elements, in the same method. Most of those were relaxed by a learned potential and then loosely by DFT, which in a few left the potential's cell as it was.", "In our tests the cohesive energies of 22 transition metals missed by 0.4 eV per atom on average, and a compound carries its elements' errors in proportion.", "The states at the Fermi level are averaged over about 0.1 eV.", "A label such as O1 counts that element's sites, in the structure's order.", "Our list of phases has no other structure of this formula, so none was compared.", "The relaxed crystal is itself among the listed phases, one from the Materials Project.", "r²SCAN binds monovalent Cu in oxides too weakly against divalent Cu and the metal, by about 0.1 eV for each Cu atom in our test against measurement. So it makes Cu₂O unstable against CuO and Cu, though the real one is stable.", "A non-collinear magnetic order, of which none was calculated, may be lower.", "Without a U, r²SCAN can turn an insulating oxide or halide with moments into a metal.", "r²SCAN can give a metal moments that are too large, or that the real one lacks, and can choose the wrong order."], "values": {"formation_energy_eV_per_atom": -2.121, "energy_above_hull_meV_per_atom": 26, "cohesive_energy_eV_per_atom": 5.23, "band_gap_eV": 0.0, "states_at_fermi_level_per_eV_per_atom": 0.17, "unenhanced_sommerfeld_coefficient_mJ_per_K2_per_mol_of_atoms": 0.41, "density_g_per_cm3": 6.54, "volume_Å3_per_atom": 13.9, "magnetic_order": "antiferromagnetic", "kind_of_order_is_decided_in_this_method": true, "net_moment_μB_per_formula_unit": 0.0, "dimensions_of_bonding": 3, "is_polar": false, "nearest_neighbours_Å": {"Co–O": 1.76, "Cu–O": 1.96, "La–O": 2.52, "Ba–O": 2.8}, "neighbours": {"Ba": "10 O at 2.80 to 2.92 Å", "La": "8 O (4 at 2.52 and 4 at 2.53 Å) [LaO₈ cube]", "Cu": "5 O (4 at 1.96 and 1 at 2.40 Å) [CuO₅ square pyramid]", "Co": "4 O (2 at 1.76 and 2 at 1.96 Å) [CoO₄ square, uneven bonds]", "O1": "2 Co at 1.96 Å (180° apart) and 4 Ba at 2.92 Å", "O2 and O3": "2 Cu at 1.96 Å (171 to 172° apart), 2 La at 2.52 to 2.53 Å and 2 Ba at 2.89 to 2.91 Å", "O4": "1 Co at 1.76 Å, 1 Cu at 2.40 Å (Co–O–Cu 180°) and 4 Ba at 2.80 Å"}, "shortest_distances_of_other_pairs_Å": {"La–Cu": 3.27, "Ba–Cu": 3.41, "Cu–Cu": 3.48, "Ba–Co": 3.52, "Ba–La": 3.73, "Ba–Ba": 3.91, "La–La": 3.91, "Co–Co": 3.91}, "lowest_mixture_of_other_formulas": [{"formula": "Ba2LaCu3O6", "space_group": "P4/mmm", "share_of_atoms": 0.534, "formation_energy_eV_per_atom": -2.101, "structure_is_from": "the Materials Project"}, {"formula": "BaCoO3", "space_group": "P6_3/mmc", "share_of_atoms": 0.223, "formation_energy_eV_per_atom": -2.052, "structure_is_from": "the Materials Project"}, {"formula": "Ba5Co5O14", "space_group": "P-3m1", "share_of_atoms": 0.097, "formation_energy_eV_per_atom": -2.067, "structure_is_from": "the Materials Project"}, {"formula": "La4CuO7", "space_group": "C2/m", "share_of_atoms": 0.097, "formation_energy_eV_per_atom": -3.217, "structure_is_from": "Alexandria"}, {"formula": "CuCoO2", "space_group": "R-3m", "share_of_atoms": 0.049, "formation_energy_eV_per_atom": -1.109, "structure_is_from": "the Materials Project"}], "energy_above_that_mixture_meV_per_atom": 26}, "structure": {"cell": {"a": 3.915, "b": 3.911, "c": 11.803}, "sites": [["Ba", "2q", 0, 0, 0.316], ["La", "1a", 0, 0, 0], ["Cu", "2t", 0.5, 0.5, 0.1474], ["Co", "1h", 0.5, 0.5, 0.5], ["O", "1d", 0.5, 0, 0.5], ["O", "2r", 0, 0.5, 0.1356], ["O", "2s", 0.5, 0, 0.1339], ["O", "2t", 0.5, 0.5, 0.3506]], "relaxed_in": "r²SCAN", "before_relaxation": {"source": "a calculated one from the Materials Project", "space_group": "Pmmm", "cell": {"a": 3.933, "b": 3.961, "c": 12.007}, "sites": [["Ba", "2q", 0, 0, 0.3167], ["La", "1a", 0, 0, 0], ["Cu", "2t", 0.5, 0.5, 0.1463], ["Co", "1h", 0.5, 0.5, 0.5], ["O", "1d", 0.5, 0, 0.5], ["O", "2r", 0, 0.5, 0.1315], ["O", "2s", 0.5, 0, 0.1305], ["O", "2t", 0.5, 0.5, 0.3499]]}}, "notes_on_the_results": {"notes": ["Through its 10 O, Ba shares faces with 4 Ba, 1 La and 4 Cu, edges with 1 Ba and 4 Co, and corners with 6 Ba and 4 La. Through its 8 O, La shares faces with 2 Ba, edges with 4 La and 8 Cu, and corners with 8 Ba. Through its 5 O, Cu shares faces with 4 Ba, edges with 4 La, and corners with 4 Cu (Cu–O–Cu 171 to 172°) and 1 Co. Through its 4 O, Co shares edges with 8 Ba, and corners with 2 Cu and 2 Co (Co–O–Co 180°).", "The formation energy is relative to bcc Ba, double hcp La, fcc Cu, ferromagnetic fcc Co (lower in r²SCAN than its usual form) and O₂ molecules."]}, "run_times": {"relaxation_and_ground_state": ["The learned potential PET-OMat, first guess at the structure, which DFT may not use (13 atoms): 12 s on 4 vCPUs (AMD EPYC).", "r²SCAN single point, 16 runs: from 24 s (13 atoms, 50 k-points, spin-polarised) to 1.8 min (13 atoms, 640 k-points, spin-polarised) on 4 vCPUs, summing to 13 min.", "r²SCAN single point, 9 runs (spin-polarised): from 10 s (26 atoms, 72 k-points, light settings) to 56 s (26 atoms, 320 k-points) on 16 vCPUs, summing to 3.5 min.", "r²SCAN relaxation (13 atoms, 200 k-points, spin-polarised, 7 steps): 72 s on 4 vCPUs (Intel Xeon 6975P-C).", "r²SCAN relaxation (26 atoms, 100 k-points, spin-polarised, 6 steps): 30 s on 16 vCPUs (AMD EPYC).", "r²SCAN single point with band energies (26 atoms, 320 k-points, bands at 113 k-points, spin-polarised): 83 s on 16 vCPUs (Intel Xeon 6975P-C).", "Together these used 2.4 vCPU-hours."]}}